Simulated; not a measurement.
{"formula": "Ta6FeSn2", "space_group": "P-62m", "property": "altermagnetism and spin splitting", "method": {"name": "r²SCAN", "program": "dft", "known_error": "Its classing of a given order agreed with a second analysis for all 137 antiferromagnets in our tests, so it is as sure as the calculated order and structure."}, "notes": ["In the calculated order, spins are opposed in half of the Fe–Fe pairs at 3.37 Å. The real crystal's pattern can be another.", "The values leave out spin–orbit coupling.", "The remaining notes are on the crystal's structure and ground state.", "r²SCAN puts the magnetic metals Cr, Fe and Co too low in energy beside many of their compounds, so one that has been made can seem unstable, most of all where that element is among its competing phases. r²SCAN puts grey tin, the reference for Sn, about 0.1 eV per atom too far below white tin, the metal (against the real difference in Mehl et al., arXiv:2010.07168). So a metal's formation energy can be about 0.1 eV too high for each Sn atom, as our fit to measured intermetallics also finds, with a wide scatter. That changes its energy above the hull only where elemental Sn is a competing phase.", "r²SCAN can give a metal moments that are too large, or that the real one lacks, and can choose the wrong order."], "structure": {"cell": {"a": 7.435, "c": 3.371}, "sites": [["Ta", "3f", 0.3871, 0, 0], ["Ta", "3g", 0.7564, 0, 0.5], ["Fe", "1a", 0, 0, 0], ["Sn", "2d", "1/3", "2/3", 0.5]], "relaxed_in": "r²SCAN", "starting_structure": "a calculated one from the Alexandria database"}, "values": {"is_altermagnet": false, "largest_spin_moment_within_a_sphere_μB": 0.69}, "ground_state": {"method": "r²SCAN", "program": "dft", "energy_above_hull_meV_per_atom": 98, "magnetic_order": "antiferromagnetic"}, "notes_on_the_results": {"notes": ["It isn't an altermagnet, since a translation takes one spin's atoms to the other's, which makes the two spins' bands the same at every k-point. None of the orders that were searched is one."]}}